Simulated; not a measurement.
{"step": "CH3OH* → CH3* + OH*", "covered_by": "(Cp)*, 3 in the cell, or 1.6 a nm²", "abbreviations": {"Cp": "cyclopentadienyl, C5H5"}, "face": "Ir(211)", "about": "Part of a network of reactions for the thermal atomic layer deposition of Ir on itself. The slab was cut from the crystal at rev-vdW-DF2's lattice (a = 3.859 Å), and is 8.5 Å thick, with its lowest 50% of atoms held. It has (111) terraces three atoms wide, between (100) steps. In rev-vdW-DF2's tests of this slab with Cl, CO and an adatom, a finer k-mesh than the energies' moved an energy of adsorption by up to 0.008 eV (0.4%), a wider cell (where the site was the same) by 0.009 eV (0.5%), and more held layers by 0.02 eV (1.2%), where the percentages are of those energies' mean size.", "method": "Plane-wave PAW DFT in our DFT code. rev-vdW-DF2 made the structures and vibrations, from starts that learned potentials proposed, and r²SCAN+rVV10, optB88-vdW and RPBE are single points on those structures. optB88-vdW is close kin to rev-vdW-DF2, so their agreement shows little. RPBE has no dispersion, so it binds large fragments too weakly, to the slab and to each other. A star marks what is adsorbed. Energies are electronic, with no zero-point energy unless they say so. PET-MAD ran with D3 dispersion. The slab is Ir120, with its lowest 60 atoms held, in a cell of 1.82 nm² by 25 Å, with a dipole correction. Its k-mesh is 2×2 shifted for structures and 2×2 shifted for energies, which are extrapolated from a Gaussian smearing of 0.2 eV. Each energy had a search for lower electronic states. rev-vdW-DF2's also tested for a magnet, and the other methods have spin only where it found one. In a bond or a structure the slab's atoms are marked (s) and the layer's (l), and z is from the slab's highest atom under the layer alone. Atoms count as bonded within 1.22 times the sum of their covalent radii plus 0.1 Å, and hollows of different stacking aren't told apart. Wavenumbers are with the slab held still, so by the reduced mass the stretch of a bond to one of its atoms is too low, by up to about half where that atom is much the lighter. The layer is held still too, so the stretch of a heavy atom's bond to one of its light atoms can be several times too low. The layer's copies are spectators, and whatever the equation names is added to them. Every structure has that same count, which stay whole on the slab but are arranged anew, and its energy is taken against the layer alone, as its own search arranged it, which needn't be the lowest way. What is added can squeeze the spectators into the rest of a small cell, which can cost more than on a wide face at this coverage. Only a metal atom that is added, bare or in a complex, may bond to spectators, and not if one of its ligands is their like. Any other bond to one counts as another species, and so as another step. Whether such a layer would form, or last at a process's temperature, isn't tested here. Each reactant and product is at its lowest found, in a cell of its own with the whole layer.", "the_layer_alone_in_rev-vdW-DF2": {"copies_by_their_bonds": {"C to 1 Ir (×5)": 3}}, "search": "The learned potential PET-MAD began 18 scans and 40 guesses with the bonds half made, tried tops in 112 further arrangements of the spectators, and refined the lowest. DFT tried 3 of its lowest paths, and a lower one may exist. Moves between sites, of the spectators too, are taken to be faster than the step.", "known_errors": ["Against 15 barriers of small molecules on Ru, Rh, Ir and NiAl, derived from measurements (three are those of functionals that match molecular beams, one of them RPBE), the mean absolute error was 0.41 eV (46% of the mean size) in rev-vdW-DF2, 0.50 (55%) in r²SCAN+rVV10, 0.35 (39%) in optB88-vdW and 0.16 (18%) in RPBE. On average rev-vdW-DF2 put the 7 from the gas 0.56 eV (77%) too low, the 5 splittings on the surface 0.29 eV (31%) too low and the 3 recombinations 0.28 eV (22%) too high. In rev-vdW-DF2, 29 differences between them of over 0.2 eV (0.87 on average) were 58% off, and 86% had the right sign. So rev-vdW-DF2 missed our pass mark (0.2 eV and 25%, with differences under 50% off and 85% right in sign). RPBE met it. Trends between faces are barely tested. No measured case had a halogen, a precursor or a large ligand, or was on Mo or a silicide.", "That check is of clean faces. Among spectators only two values were checked, water's binding among O on Ru and CO's barrier to burning among O on Rh (with 0.44 of a layer, against the measured 0.5), and the mean absolute error was 0.18 eV (20% of the mean size) in rev-vdW-DF2, 0.33 (37%) in r²SCAN+rVV10, 0.18 (21%) in optB88-vdW and 0.27 (30%) in RPBE. These are too few for a pass.", "A lower arrangement may exist. A fragment that is no step's reactant has seldom had such a start.", "Of 161 random states and tops on covered faces, a search twice as long from another seed found one lower by over 0.1 eV for 29 (18%), by 1.12 eV at most, and only a higher one for 25. It found one for 1 of the 2 that had none.", "In 14 random cases with no spin in the narrower cells, VASP's r²SCAN+rVV10 gave the saddles' heights over their two ends within 0.008 eV of this program's on average (1.0% of their mean size), and 0.04 eV at worst."], "outcome": "The top is a saddle that was converged on DFT's forces, with a negative curvature along its mode. DFT relaxations from its two sides gave the structures before and after it. Those could stop at 0.05 eV/Å, so either may be a shelf and no true minimum.", "top_above_the_reactants_eV": {"covered": {"rev-vdW-DF2": 1.48, "r²SCAN+rVV10": 1.57, "optB88-vdW": 1.49, "RPBE": 1.57, "range": "0.09 eV, 6% of their mean size (0.09 eV without RPBE)"}, "clean": {"rev-vdW-DF2": 1.47, "r²SCAN+rVV10": 1.6, "optB88-vdW": 1.44, "RPBE": 1.6}}, "top_above_the_free_molecule_eV": {"covered": {"rev-vdW-DF2": 0.68, "r²SCAN+rVV10": 0.6, "optB88-vdW": 0.67, "RPBE": 1.5, "range": "0.90 eV, 104% of their mean size (0.08 eV without RPBE)", "signs": "agree"}, "clean": {"rev-vdW-DF2": 0.55, "r²SCAN+rVV10": 0.49, "optB88-vdW": 0.51, "RPBE": 1.33}}, "top_above_the_products_eV": {"covered": {"rev-vdW-DF2": 2.56, "r²SCAN+rVV10": 2.85, "optB88-vdW": 2.5, "RPBE": 2.63, "range": "0.35 eV, 13% of their mean size (0.35 eV without RPBE)"}, "clean": {"rev-vdW-DF2": 2.66, "r²SCAN+rVV10": 2.98, "optB88-vdW": 2.55, "RPBE": 2.72}}, "reaction_energy_eV": {"covered": {"rev-vdW-DF2": -1.08, "r²SCAN+rVV10": -1.28, "optB88-vdW": -1.0, "RPBE": -1.07, "range": "0.28 eV, 25% of their mean size (0.28 eV without RPBE)", "signs": "agree"}, "clean": {"rev-vdW-DF2": -1.19, "r²SCAN+rVV10": -1.38, "optB88-vdW": -1.12, "RPBE": -1.12}}, "rise_of_the_top_from_the_clean_face_eV": {"rev-vdW-DF2": 0.13, "r²SCAN+rVV10": 0.11, "optB88-vdW": 0.16, "RPBE": 0.17, "range": "0.06 eV, 42% of their mean size (0.05 eV without RPBE)", "signs": "agree"}, "rates": {"about": "By transition-state theory, at kT/h over the highest in free energy of the top and the two sides, with no tunnelling, diffusion or count of equivalent paths. Where two fragments meet, a constant is per site, and is to be multiplied by both coverages. The adsorbate's atoms vibrate harmonically on a rigid slab, with imaginary modes and those under 50 cm⁻¹ raised to that, which understates the entropy of what is loosely bound. They leave out the layer's own vibrations and the entropy of its arrangements.", "°C": [200, 300, 400], "forward": {"rev-vdW-DF2_zero_point_change_to_the_top_eV": -0.12, "rev-vdW-DF2_prefactor_over_the_top_at_300_°C_per_s": "3.9e+12", "log10_rate_constant_per_s": {"rev-vdW-DF2": [-2.0, 0.6, 2.4], "r²SCAN+rVV10": [-3.0, -0.2, 1.7], "optB88-vdW": [-2.2, 0.5, 2.3], "RPBE": [-2.9, -0.2, 1.8], "range": [1.0, 0.8, 0.7], "range_without_RPBE": [1.0, 0.8, 0.7]}}, "backward": {"rev-vdW-DF2_zero_point_change_to_the_top_eV": 0.02, "rev-vdW-DF2_prefactor_over_the_top_at_300_°C_per_s": "1.0e+13", "log10_rate_constant_per_s": {"rev-vdW-DF2": [-14.5, -9.7, -6.3], "r²SCAN+rVV10": [-17.6, -12.2, -8.4], "optB88-vdW": [-13.8, -9.1, -5.8], "RPBE": [-15.3, -10.3, -6.8], "range": [3.8, 3.1, 2.6], "range_without_RPBE": [3.8, 3.1, 2.6]}}, "from_the_gas": {"about": "Of an ideal gas that is trapped at every collision, and then either leaves or takes this step, on 15 sites a nm². It assumes a free way to where the path begins, which may be a ready hole in the layer, so the real chance may be orders of magnitude lower.", "collisions_per_site_and_s_at_10_Pa": [14000.0, 13000.0, 12000.0], "log10_chance_per_collision_if_the_way_in_is_free": {"rev-vdW-DF2": [-10.7, -9.4, -8.4], "r²SCAN+rVV10": [-9.7, -8.6, -7.7], "optB88-vdW": [-10.5, -9.2, -8.3], "RPBE": [-19.3, -16.5, -14.5], "range": [9.6, 7.9, 6.8], "range_without_RPBE": [1.0, 0.8, 0.7]}}}, "in_rev-vdW-DF2": {"apart": {"CH3OH*": "O to 1 Ir", "CH3*": "C to 2 Ir; H to 1 Ir", "OH*": "O to 2 Ir"}, "along_the_path": {"before": {"eV_against_the_top_on_the_structures_mesh": -1.4, "parting_C1–O5_Å": 1.45, "bonded": "O to 1 Ir"}, "top": {"eV_against_the_top_on_the_structures_mesh": 0.0, "parting_C1–O5_Å": 1.85, "bonded": "C to 1 Ir; O to 1 Ir"}, "after": {"eV_against_the_top_on_the_structures_mesh": -1.57, "parting_C1–O5_Å": 2.98, "bonded": "C to 1 Ir; O to 2 Ir"}}, "at_the_top": {"bonds_to_the_slab_Å": {"C1–Ir(s)": [2.38], "O5–Ir(s)": [2.12]}, "own_bonds_Å": {"C1–H2": 1.09, "C1–H3": 1.09, "C1–H4": 1.12, "O5–H6": 0.98}, "bader_charge_e": -0.12, "bader_charges_e": {"C1": 0.04, "H2": 0.05, "H3": 0.05, "H4": 0.09, "O5": -0.89, "H6": 0.54}, "work_function_eV": {"the_layer_alone": 4.24, "with_it": 4.1}, "wavenumbers_cm-1": "597i 93 113 149 222 245 394 676 747 838 936 1183 1345 1356 2675 3031 3121 3494", "to_the_nearest_spectators_Å": ["O5–H(l) 2.35", "H3–H(l) 2.49", "H6–H(l) 3.55"], "structure_Å": "C1 0.00 0.00 1.93; H2 0.23 -0.94 2.43; H3 -0.04 0.88 2.58; H4 0.69 0.15 1.06; O5 -1.84 -0.20 2.00; H6 -1.97 -1.17 2.04; Ir(s) -1.33 0.02 -0.05; H(l) -3.24 1.69 2.09; H(l) 1.95 2.20 1.87; H(l) -4.96 -3.02 1.55"}}, "notes": ["Some of the clean face's values are from a cell of another width."], "run_times": ["a search for a fragment's layers with the learned potential PET-MAD (220 atoms): 7,544 s on 16 vCPUs (AMD EPYC).", "anneals by molecular dynamics, and relaxations with a learned potential, and not DFT (150 atoms): 92 s on one shared H100.", "relaxations with a learned potential, and not DFT (150 atoms): 2 s on one shared H100.", "rev-vdW-DF2 relaxation of a slab in our DFT code, 4 runs (150 atoms): 554 to 1,380 s each on 16 vCPUs (AMD EPYC).", "rev-vdW-DF2 single point on a slab in our DFT code, with a search for lower electronic states, 4 runs (150 to 156 atoms): 77 to 1,497 s each on 16 vCPUs (AMD EPYC, Intel Xeon).", "a search for a fragment's poses with the learned potential PET-MAD (126 atoms): 439 s on 16 vCPUs (AMD EPYC).", "a search for a step's saddles with the learned potential PET-MAD, 2 runs (126 to 156 atoms): 4,103 to 4,474 s each on 16 vCPUs (AMD EPYC, Intel Xeon).", "a search for a fragment's poses among spectators with the learned potential PET-MAD (156 atoms): 448 s on 16 vCPUs (Intel Xeon).", "rev-vdW-DF2 search for a saddle and its ends in our DFT code, with the learned potential PET-MAD choosing the steps (156 atoms): 3,601 s on 16 vCPUs (Intel Xeon).", "r²SCAN+rVV10 single point on a slab in our DFT code, with a search for lower electronic states, 2 runs (150 to 156 atoms): 275 to 347 s each on 16 vCPUs (AMD EPYC, Intel Xeon).", "optB88-vdW single point on a slab in our DFT code, with a search for lower electronic states, 2 runs (150 to 156 atoms): 138 to 316 s each on 16 vCPUs (Intel Xeon).", "RPBE single point on a slab in our DFT code, with a search for lower electronic states, 2 runs (150 to 156 atoms): 76 to 96 s each on 16 vCPUs (AMD EPYC, Intel Xeon).", "rev-vdW-DF2 force constants of an adsorbate by finite differences in our DFT code (156 atoms): 2,053 s on 16 vCPUs (Intel Xeon)."]}